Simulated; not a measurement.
{"formula": "CaLaCuZn", "space_group": "F-43m", "property": "Bader charges", "method": {"name": "r²SCAN, with Bader's analysis of the density", "program": "our DFT code", "known_error": "In our tests on over 100 crystals, our DFT code's and VASP's mean charges of an element differed by 0.01 e in the median, and by about 0.3 e at most, in perchlorates, where our DFT code's match a calculation with all the electrons."}, "notes": ["A Bader charge is not an oxidation state: in a salt it's usually smaller, and in an alloy it also counts how the atoms share the space.", "Our own script averages the atoms' charges, and gives any maximum of the density on a bond between two like atoms of a non-metal or metalloid to those atoms.", "Electrons between the atoms, as in an electride, count as an atom's unless the density has a maximum there."], "values": {"mean_charges_e": {"Ca": 1.3, "La": 1.16, "Cu": -1.28, "Zn": -1.19}, "mean_basin_volumes_Å3": {"Ca": 14.8, "La": 25.4, "Cu": 27.9, "Zn": 28.7}}, "structure": {"cell": {"a": 7.292}, "sites": [["Ca", "4a", 0, 0, 0], ["La", "4b", 0.5, 0.5, 0.5], ["Cu", "4c", 0.25, 0.25, 0.25], ["Zn", "4d", 0.75, 0.75, 0.75]], "relaxed_in": "r²SCAN", "starting_structure": "a calculated one from the Alexandria database"}, "ground_state": {"method": "r²SCAN", "program": "our DFT code", "energy_above_hull_meV_per_atom": 39, "magnetic_order": "none"}, "run_times": {"this_property": ["Our DFT code, r²SCAN single point with Bader charges (4 atoms, 13×13×13 k-mesh): 15 s on 4 vCPUs (AMD EPYC)."]}}